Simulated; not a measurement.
{"material": "amorphous SiO₂/largely crystalline HfO₂ with an oxide layer of 75% Yb and 25% Ti", "family": "dipole layers between amorphous silica and largely crystalline hafnia", "design": {"dopant": "Ti", "codopant": "Yb", "share": 75}, "added_cations_1e14_per_cm2": {"Ti": 1.81, "Yb": 5.44}, "method": "Learned potentials made this structure. NEP89 quenched the two films, and PET-MAD relaxed them, and then, with every mass set to 25 u, melted the middle of the stack at 5000 K, held it at 3200 K for 4.5 ps, cooled it to 1400 K in 9 ps and then to 100 K, and relaxed it. r²SCAN in VASP at 420 eV (PAW, Γ point, dipole correction) then relaxed it for up to 12 steps, towards 0.12 eV/Å. Atoms tagged 0 stayed where the potentials put them, and those tagged 2 moved as one body. A threshold shift is the vacuum step of a blank, which is the same stack with a layer of HfO₂, less this stack's. The learned potential is poor for open 4f shells, so it melted Lu in place of Yb, and only the DFT relaxation tells the two apart. There Yb is trivalent, with its 4f electrons held in the core, so their levels are left out of the gap. Our DFT code has no PAW file of Eu, Gd or Yb with 4f in the core, so VASP calculated these cells. The undoped ones are our DFT code's.", "check_against_measurements": "This method missed its check: for six elements, differences between mean shifts were 0.32 V off, where 0.25 was allowed and predicting no change gives 0.44. That supports a large change's direction, and not its size. The other quantities are unchecked. Measured with Ti alone, in other stacks: about +0.25 V for 1 nm of its oxide (Maeng et al., Applied Physics Letters 96, 082905, 2010). No measured shift was compared for Yb.", "limits": "There is no silicon channel, gate metal or fixed charge, and the layer was put at the interface by hand. The potentials have no explicit long-range electrostatics. PET-MAD's energies favour large dipoles more than r²SCAN's do, so it probably exaggerates differences between layers. The slab's free faces can set its gap. The melt's height is fixed by an assumed volume for each oxide, which the added thickness mostly repeats.", "note": "This is one small glass. Its step scatters from glass to glass by 0.6 to 1.2 V, depending on the layer, so only the mean of many is a prediction. A state's shares are of its weight inside VASP's PAW spheres, and another division would give other shares.", "zero_of_the_shifts": "The blank only adds HfO₂ to HfO₂, which should shift nothing, yet its vacuum step lies 0.26 ± 0.05 V from that of the stack with no layer, for an unknown cause. So the zero of these shifts is unsure by about that much, and those from the blank were mostly more negative than the measured ones. This layer's mean shift is negative from the blank and positive from the stack with no layer, so the calculation doesn't show which way it moves a threshold.", "threshold_shift_of_all_cells_V": {"mean": -0.137, "standard_error": 0.068, "cells": 126, "mean_from_the_stack_with_no_layer": 0.123}, "r2SCAN": {"vacuum_step_hafnia_less_silica_eV": 0.081, "slab_gap_eV": 2.828, "highest_filled_state_shares": {"O": 0.89, "Si": 0.0, "Hf": 0.09, "Ti": 0.0, "Yb": 0.02}, "lowest_empty_state_shares": {"O": 0.1, "Si": 0.02, "Hf": 0.02, "Ti": 0.84, "Yb": 0.02}, "threshold_shift_V": -1.495, "largest_force_left_eV_per_angstrom": 0.076, "dopants": {"Ti": {"effective_coordination_number": 4.4, "oxygen_bond_angstrom": 1.871, "share_of_its_oxygens_on_Si": 0.33, "share_of_its_oxygens_on_Hf": 0.44}, "Yb": {"effective_coordination_number": 4.79, "oxygen_bond_angstrom": 2.186, "share_of_its_oxygens_on_Si": 0.24, "share_of_its_oxygens_on_Hf": 0.68}}, "Si_O_Si_bridges": 43, "oxygens_on_one_Si": 10, "O_O_bonds": 0}, "structure_from_the_learned_potentials": {"cell_angstrom": [10.5, 10.5, 29.0], "elements": "O O O O O Si Si O Si Si Si O Si Si O O O Si O Si Si O O Si Si Si O O O O O Si O O O O O O O O Si O O O Si O O O O O O O O Si O O O Si Si O Si Si Si O Si O Si O O O O O Hf O O O Hf O Hf O O O O O O O Hf O O O Hf Hf O O O O Hf O O O O O O Hf Hf O Hf O Hf O O Hf O O Hf Hf O O Hf O Hf O Hf O Hf O Hf O O Hf O Hf O O Hf O O O O O O O Hf Hf O O O Ti O Yb Ti O Yb O Yb O Yb O Yb Yb O O O O O", "tags": "101011000000111100101101001100010011001110100001010111001011010010110110211222221212112212212221212111111112222111222112211211122212121221211211111111111111111111111", "positions_angstrom": [[2.526, 6.712, 12.331], [6.463, 9.793, 5.268], [7.371, 5.311, 12.469], [7.145, 3.904, 5.649], [7.23, 1.985, 12.1], [9.447, 0.87, 9.07], [5.062, 9.721, 6.106], [4.737, 3.018, 6.192], [2.286, 0.317, 6.186], [1.471, 7.931, 7.455], [6.609, 5.971, 8.541], [3.157, 4.156, 7.922], [3.14, 5.314, 11.79], [9.013, 5.13, 11.932], [1.403, 8.296, 9.066], [2.7, 4.101, 12.733], [5.326, 6.929, 8.167], [5.747, 4.28, 6.384], [4.78, 5.474, 11.765], [3.699, 2.698, 7.382], [1.396, 9.652, 9.97], [4.58, 1.555, 11.103], [3.79, 0.089, 5.55], [5.68, 1.462, 12.318], [8.681, 3.822, 6.217], [6.807, 9.943, 8.535], [10.422, 10.337, 9.869], [6.191, 9.272, 9.93], [4.597, 8.189, 5.996], [6.177, 4.528, 7.934], [0.676, 4.201, 8.561], [3.558, 1.539, 9.865], [8.748, 3.639, 7.837], [8.982, 10.395, 5.329], [9.778, 6.415, 12.45], [6.779, 6.001, 10.108], [1.889, 9.407, 6.897], [8.011, 6.479, 7.82], [9.717, 2.295, 9.788], [7.835, 0.582, 9.133], [2.164, 4.094, 9.207], [4.516, 2.015, 8.601], [5.889, 10.33, 12.418], [9.978, 0.842, 7.545], [9.97, 1.032, 5.929], [5.452, 10.163, 7.645], [8.366, 7.775, 5.506], [2.386, 2.67, 9.974], [2.732, 6.909, 7.202], [1.477, 9.206, 11.566], [0.962, 0.732, 5.322], [9.57, 1.091, 14.01], [2.685, 0.144, 9.709], [2.638, 8.318, 12.343], [9.45, 2.54, 5.57], [2.49, 1.681, 7.059], [5.186, 2.423, 13.507], [7.912, 9.303, 5.847], [5.613, 9.065, 11.457], [6.283, 7.693, 12.056], [9.066, 6.73, 6.561], [6.239, 6.135, 11.603], [4.341, 6.862, 6.857], [4.889, 5.607, 5.952], [8.932, 0.046, 15.19], [9.337, 5.275, 5.879], [9.695, 3.784, 9.15], [4.009, 8.762, 11.6], [0.046, 7.358, 6.891], [2.554, 5.228, 10.275], [9.202, 4.799, 10.327], [7.828, 9.237, 7.481], [9.55, 9.337, 22.192], [9.955, 3.307, 16.217], [4.175, 2.037, 20.054], [0.163, 0.587, 21.913], [6.882, 7.586, 23.283], [5.73, 2.337, 23.722], [4.291, 2.335, 22.203], [2.922, 9.328, 23.665], [8.774, 2.554, 19.006], [0.478, 5.837, 23.728], [4.89, 1.42, 16.265], [5.731, 5.84, 23.722], [9.457, 3.767, 12.708], [7.66, 3.148, 14.841], [6.882, 4.088, 23.288], [2.921, 5.832, 23.676], [3.112, 0.956, 17.911], [0.164, 4.085, 21.916], [9.548, 2.337, 22.195], [3.201, 7.636, 19.563], [2.885, 0.585, 21.717], [5.411, 4.085, 21.906], [2.922, 2.327, 23.681], [1.588, 8.876, 19.385], [9.549, 5.837, 22.191], [1.216, 6.309, 15.538], [0.479, 2.334, 23.732], [2.457, 2.814, 15.872], [6.177, 3.786, 19.226], [6.96, 6.275, 18.984], [1.072, 4.358, 18.037], [4.948, 2.3, 18.247], [10.428, 5.203, 16.742], [6.143, 6.617, 16.484], [8.858, 0.266, 18.742], [5.412, 7.583, 21.897], [4.293, 5.833, 22.202], [2.888, 7.573, 21.717], [8.169, 2.341, 23.66], [2.328, 0.472, 19.666], [7.382, 10.309, 14.938], [4.206, 5.802, 20.022], [1.63, 7.582, 23.302], [1.629, 4.082, 23.308], [8.138, 4.087, 21.703], [3.774, 3.99, 18.112], [5.264, 5.446, 18.154], [8.138, 0.591, 21.703], [6.879, 0.588, 23.286], [3.996, 9.421, 20.048], [3.536, 3.239, 14.334], [8.169, 9.338, 23.653], [2.414, 4.274, 19.588], [1.63, 6.247, 19.747], [8.044, 2.856, 16.952], [2.886, 4.075, 21.724], [0.48, 9.335, 23.729], [4.295, 9.333, 22.194], [1.626, 2.433, 19.668], [1.631, 0.583, 23.304], [8.525, 4.802, 17.634], [0.166, 7.588, 21.908], [8.001, 4.449, 19.614], [5.731, 9.337, 23.716], [8.17, 5.841, 23.655], [9.39, 9.228, 20.007], [8.14, 7.585, 21.7], [7.763, 9.09, 17.676], [9.46, 5.825, 20.138], [5.409, 0.587, 21.901], [0.034, 7.538, 19.604], [7.914, 7.105, 17.382], [1.409, 0.299, 15.981], [8.73, 6.333, 15.501], [2.23, 8.611, 13.894], [3.266, 0.522, 15.897], [9.888, 9.273, 14.846], [6.103, 10.132, 16.538], [8.437, 2.46, 13.381], [2.98, 1.05, 14.051], [3.291, 7.108, 15.632], [4.106, 9.325, 15.946], [6.467, 5.067, 15.022], [4.317, 5.191, 14.852], [0.994, 2.157, 17.333], [3.742, 6.923, 17.699], [1.13, 0.063, 13.951], [10.229, 7.248, 14.312], [9.967, 7.078, 17.757], [9.088, 0.847, 16.643], [0.281, 0.545, 18.707], [6.827, 1.241, 17.948], [6.153, 3.906, 16.772]]}, "structure_after_r2SCAN": {"cell_angstrom": [10.5, 10.5, 29.0], "elements": "O O O O O Si Si O Si Si Si O Si Si O O O Si O Si Si O O Si Si Si O O O O O Si O O O O O O O O Si O O O Si O O O O O O O O Si O O O Si Si O Si Si Si O Si O Si O O O O O Hf O O O Hf O Hf O O O O O O O Hf O O O Hf Hf O O O O Hf O O O O O O Hf Hf O Hf O Hf O O Hf O O Hf Hf O O Hf O Hf O Hf O Hf O Hf O O Hf O Hf O O Hf O O O O O O O Hf Hf O O O Ti O Yb Ti O Yb O Yb O Yb O Yb Yb O O O O O", "tags": "101011000000111100101101001100010011001110100001010111001011010010110110211222221212112212212221212111111112222111222112211211122212121221211211111111111111111111111", "positions_angstrom": [[2.561, 6.654, 12.29], [6.463, 9.793, 5.268], [7.444, 5.264, 12.419], [7.145, 3.904, 5.649], [7.36, 1.856, 11.896], [9.457, 0.857, 9.076], [5.062, 9.721, 6.106], [4.737, 3.018, 6.192], [2.286, 0.317, 6.186], [1.471, 7.931, 7.455], [6.609, 5.971, 8.541], [3.157, 4.156, 7.922], [3.199, 5.262, 11.749], [9.08, 5.106, 11.857], [1.405, 8.282, 9.057], [2.756, 4.019, 12.64], [5.326, 6.929, 8.167], [5.747, 4.28, 6.384], [4.832, 5.465, 11.718], [3.699, 2.698, 7.382], [1.414, 9.634, 9.96], [4.633, 1.515, 11.068], [3.79, 0.089, 5.55], [5.799, 1.441, 12.232], [8.681, 3.822, 6.217], [6.807, 9.943, 8.535], [10.443, 10.323, 9.865], [6.251, 9.236, 9.914], [4.597, 8.189, 5.996], [6.177, 4.528, 7.934], [0.676, 4.201, 8.561], [3.576, 1.52, 9.867], [8.748, 3.639, 7.837], [8.982, 10.395, 5.329], [9.881, 6.392, 12.288], [6.808, 6.026, 10.094], [1.889, 9.407, 6.897], [8.011, 6.479, 7.82], [9.741, 2.284, 9.783], [7.843, 0.587, 9.108], [2.164, 4.078, 9.203], [4.516, 2.015, 8.601], [5.919, 10.302, 12.394], [9.978, 0.842, 7.545], [9.97, 1.032, 5.929], [5.452, 10.163, 7.645], [8.366, 7.775, 5.506], [2.393, 2.648, 9.959], [2.732, 6.909, 7.202], [1.555, 9.152, 11.536], [0.962, 0.732, 5.322], [9.795, 0.922, 13.751], [2.696, 0.129, 9.692], [2.747, 8.254, 12.266], [9.45, 2.54, 5.57], [2.49, 1.681, 7.059], [5.422, 2.518, 13.368], [7.912, 9.303, 5.847], [5.688, 9.028, 11.444], [6.357, 7.668, 12.072], [9.066, 6.73, 6.561], [6.295, 6.118, 11.596], [4.341, 6.862, 6.857], [4.889, 5.607, 5.952], [9.18, -0.135, 14.944], [9.337, 5.275, 5.879], [9.7, 3.768, 9.135], [4.091, 8.672, 11.48], [0.046, 7.358, 6.891], [2.602, 5.217, 10.238], [9.164, 4.808, 10.244], [7.828, 9.237, 7.481], [9.875, 9.094, 21.884], [10.226, 3.087, 15.951], [4.514, 1.824, 19.779], [0.488, 0.344, 21.605], [7.207, 7.344, 22.976], [6.055, 2.094, 23.415], [4.616, 2.092, 21.895], [3.247, 9.086, 23.357], [9.11, 2.324, 18.701], [0.803, 5.594, 23.421], [5.187, 1.212, 15.98], [6.056, 5.597, 23.415], [9.576, 3.726, 12.552], [7.913, 2.893, 14.626], [7.208, 3.845, 22.981], [3.246, 5.589, 23.369], [3.472, 0.696, 17.658], [0.489, 3.842, 21.608], [9.873, 2.094, 21.887], [3.525, 7.403, 19.295], [3.21, 0.342, 21.41], [5.736, 3.842, 21.599], [3.247, 2.084, 23.374], [1.916, 8.638, 19.092], [9.874, 5.594, 21.884], [1.534, 6.104, 15.32], [0.804, 2.091, 23.424], [2.677, 2.695, 15.738], [6.527, 3.546, 18.93], [7.289, 6.033, 18.71], [1.337, 4.159, 17.801], [5.263, 2.093, 17.981], [10.716, 4.97, 16.463], [6.478, 6.335, 16.22], [9.171, 0.004, 18.497], [5.737, 7.34, 21.589], [4.618, 5.59, 21.894], [3.213, 7.33, 21.409], [8.494, 2.098, 23.353], [2.64, 0.218, 19.387], [7.632, 10.123, 14.687], [4.535, 5.577, 19.74], [1.956, 7.339, 22.994], [1.954, 3.839, 23.0], [8.463, 3.844, 21.396], [4.088, 3.778, 17.866], [5.587, 5.215, 17.905], [8.463, 0.348, 21.396], [7.204, 0.345, 22.978], [4.317, 9.184, 19.753], [3.669, 3.127, 14.19], [8.495, 9.095, 23.345], [2.715, 4.046, 19.307], [1.968, 6.024, 19.466], [8.324, 2.626, 16.724], [3.211, 3.832, 21.416], [0.805, 9.092, 23.422], [4.62, 9.09, 21.887], [1.961, 2.189, 19.349], [1.956, 0.34, 22.996], [8.801, 4.571, 17.338], [0.491, 7.345, 21.6], [8.333, 4.234, 19.334], [6.056, 9.094, 23.408], [8.495, 5.598, 23.348], [9.712, 8.969, 19.716], [8.466, 7.342, 21.393], [8.07, 8.847, 17.38], [9.793, 5.58, 19.844], [5.734, 0.344, 21.593], [0.371, 7.293, 19.331], [8.24, 6.854, 17.099], [1.688, 0.186, 15.776], [9.117, 6.15, 15.269], [2.427, 8.562, 13.818], [3.574, 0.32, 15.697], [10.17, 9.127, 14.616], [6.395, 9.9, 16.32], [8.65, 2.286, 13.137], [3.237, 0.995, 13.83], [3.563, 6.922, 15.432], [4.399, 9.121, 15.702], [6.639, 4.757, 14.774], [4.516, 5.042, 14.664], [1.21, 1.962, 17.14], [4.091, 6.712, 17.445], [1.37, 0.018, 13.787], [10.584, 7.124, 14.114], [10.269, 6.82, 17.514], [9.358, 0.644, 16.393], [0.577, 0.29, 18.448], [7.109, 1.008, 17.684], [6.392, 3.632, 16.521]]}, "run_times": ["melt and quench of 2 cells with the learned potential PET-MAD, 64 runs (165 atoms): 2,220 to 6,643 s each on 4 vCPUs (AMD EPYC, Intel Xeon).", "r²SCAN relaxation in VASP, 127 runs (165 atoms): 1,233 to 15,288 s each on 16 vCPUs (AMD EPYC, Intel Xeon).", "HSE06 single point in VASP, 4 runs (165 atoms): 1,239 to 1,842 s each on 16 vCPUs (AMD EPYC, Intel Xeon)."]}